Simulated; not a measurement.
{"formula": "NiSe2O5", "space_group": "C2/c", "property": "electric field gradients and quadrupole couplings", "method": {"name": "r²SCAN+U+rVV10 (U = 2.4 eV on Ni)", "program": "our DFT code", "known_error": "In our tests on 74 crystals, none a known magnet or with a U, 83 quadrupole couplings lay typically 10% from the measured ones, but small ones can be far off, and in four salts with nearly degenerate d orbitals Fe's Mössbauer splittings were mostly 1.6 to 3 times too large."}, "notes": ["The gradients are for atoms at rest. Vzz is the tensor's principal value of largest size. A coupling is the size of eQVzz/h, for the isotope's tabulated quadrupole moment Q (Stone, IAEA, INDC(NDS)-0833, 2021). A site's number counts its element's sites in the structure's order.", "The gradient at Ni is less sure than the known error says. In our repeats of gradients over 0.3 × 10²¹ V/m² that passed our other checks, our DFT code's and VASP's sizes differed by over a quarter at 17 of 48 sites of Ni and 12 of 44 of Ir, against 4% of all others.", "The gradients are those of the magnetic state, whose order, uneven filling of the orbitals or slight distortion can give a site a gradient or an asymmetry that the structure's symmetry forbids. Where it makes a site's atoms differ, the largest is given. An NQR line leaves out the hyperfine field of that order, which would split it.", "The remaining notes are on the crystal's structure and ground state.", "In our tests on oxides of divalent Mn or Ni, the gap in r²SCAN with a U was mostly too narrow, by up to 1.8 eV.", "r²SCAN+U+rVV10 can choose the wrong magnetic order, or give one to a crystal that really has none."], "caution": "Some of these results are doubtful; see the notes after them.", "structure": {"cell": {"a": 12.498, "b": 4.624, "c": 7.831, "beta": 113.49}, "sites": [["Ni", "4a", 0, 0, 0], ["Se", "8f", 0.1447, 0.4667, 0.3386], ["O", "4e", 0, 0.672, 0.25], ["O", "8f", 0.1275, 0.2522, 0.1597], ["O", "8f", 0.1296, 0.2295, 0.4889]], "relaxed_in": "r²SCAN+U+rVV10 (U = 2.4 eV on Ni)", "starting_structure": "a calculated one from the Open Quantum Materials Database"}, "values": {"sites": {"Ni": {"Vzz_1e21_V_per_m2": 14.2, "asymmetry": 0.07, "isotope": "61Ni", "quadrupole_coupling_size_MHz": 55.8, "highest_NQR_line_MHz": 27.9}, "Se": {"Vzz_1e21_V_per_m2": -41.0, "asymmetry": 0.51}, "O1": {"Vzz_1e21_V_per_m2": 11.4, "asymmetry": 0.9, "Vzz_axis": "at 30° to its shortest bond (to Se)", "isotope": "17O", "quadrupole_coupling_size_MHz": 7.08, "highest_NQR_line_MHz": 1.9}, "O2": {"Vzz_1e21_V_per_m2": 14.4, "asymmetry": 0.4, "Vzz_axis": "towards a neighbouring Se", "isotope": "17O", "quadrupole_coupling_size_MHz": 8.92, "highest_NQR_line_MHz": 2.6}, "O3": {"Vzz_1e21_V_per_m2": 14.5, "asymmetry": 0.51, "Vzz_axis": "towards a neighbouring Se", "isotope": "17O", "quadrupole_coupling_size_MHz": 8.96, "highest_NQR_line_MHz": 2.57}}}, "ground_state": {"method": "r²SCAN+U+rVV10", "program": "our DFT code", "energy_above_hull_meV_per_atom": 63, "magnetic_order": "antiferromagnetic"}, "notes_on_the_results": {"notes": ["By Löwdin's projections, O1's p orbital along the axis of Vzz holds 1.40 electrons, and the two across it 1.76 each on average; O2's p orbital along the axis of Vzz holds 1.41 electrons, and the two across it 1.80 each on average; O3's p orbital along the axis of Vzz holds 1.41 electrons, and the two across it 1.80 each on average. These counts move charge from anions to cations, so they compare only between sites with like neighbours, and to about 0.03 electron. In our tests such counts followed large changes of a gradient, but not always those of about 10%.", "Where the asymmetry is near 1, Vzz's sign and axis say little.", "The remaining notes are on the crystal's structure and ground state.", "The crystal lies 63 meV per atom above another structure of this formula, one from Alexandria in space group Pbcn.", "The electrons with a U may settle in several states, and this is the lowest that a search found in this cell."]}, "run_times": {"this_property": ["Our DFT code, r²SCAN+U+rVV10 single point with electric field gradients (32 atoms, 120 k-points, spin-polarised): 72 s on 16 vCPUs (AMD EPYC).", "Our DFT code, r²SCAN+U+rVV10 single point (32 atoms, 120 k-points, spin-polarised): 80 s on 16 vCPUs (AMD EPYC).", "Together these used 41 vCPU-minutes."]}}